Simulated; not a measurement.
{"formula": "Y2Br3", "space_group": "C2/m", "property": "refractive index and optical absorption", "method": {"name": "r²SCAN+rVV10 by independent particles, moved to HSE06's gap, without excitons, local fields, phonons or spin–orbit coupling", "program": "dft", "known_error": "In our tests on 54 crystals with direct gaps over 1.2 eV, it missed the refractive index measured below the gap by 3% on average, while Abbe numbers were about a quarter too high, and absorption near the edge was often only half the measured."}, "notes": ["The onsets share the error of HSE06's gap. In our tests on 150 semiconductors to which it gave 1 to 4 eV, HSE06 missed the measured gap by 0.3 eV on average, and was up to about 1 eV too narrow in ionic ones.", "Coordinates of k are in the reciprocal axes of the conventional cell."], "caution": "The crystal's structure or ground state is in some doubt; see the notes after the results.", "structure": {"cell": {"a": 16.248, "b": 3.907, "c": 10.637, "beta": 119.17}, "sites": [["Y", "4i", 0.0822, 0, 0.4519], ["Y", "4i", 0.3657, 0, 0.2126], ["Br", "4i", 0.1589, 0, 0.0111], ["Br", "4i", 0.2731, 0, 0.3814], ["Br", "4i", 0.4527, 0, 0.7692]], "relaxed_in": "r²SCAN+rVV10", "starting_structure": "a calculated one from the Materials Project"}, "values": {"refractive_index_at_long_wavelengths": 2.73, "electronic_permittivity": 7.48, "refractive_index_at_589_nm": 3.09, "refractive_index_at_589_nm_by_polarisation": {"nearly perpendicular to the bc plane": 2.07, "at 4° from c": 2.55, "along b": 4.34}, "birefringence_at_long_wavelengths": 0.243, "birefringence_at_589_nm": 2.264, "abbe_number": null, "onset_of_direct_absorption_at_1_per_μm_eV": 1.29, "onset_above_band_gap_eV": 0.12, "onset_of_direct_absorption_at_10_per_μm_eV": 1.36, "direct_absorption_at_589_nm_per_μm": 18, "efficiency_of_an_ideal_solar_cell_0.5_μm_thick_by_direct_absorption_percent": 29.3}, "ground_state": {"method": "r²SCAN+rVV10", "program": "dft", "energy_above_hull_meV_per_atom": 0, "magnetic_order": "none"}, "notes_on_the_results": {"notes": ["Every transition is moved up by 0.34 eV, which makes the least direct gap 1.26 eV, as in HSE06. The band gap in HSE06 is 1.17 eV, and without phonons nothing is absorbed between the two.", "The transition across r²SCAN+rVV10's least direct gap, at a point near k = (0, 0.37, 0), is weak: its Kane energy 2|p|²/m is 0.02 eV, as a mean over polarisations. No transition at that point up to 3.0 eV higher has a mean Kane energy of 1 eV.", "The polarisations' onsets lie close together: their spread, from where one reaches 1 per μm to where all do, is 0.03 eV.", "Up to 8 eV, the mean ε₂, smoothed by 0.1 eV, has 5 peaks, of which the lowest in energy and the most prominent are 7.4 at 1.6 eV, 7.8 at 2.2 eV, 3.1 at 4.9 eV and 4.8 at 6.5 eV.", "Light of 589 nm lies above the direct gap, so the index there is the real part of a complex one, which we haven't tested and which can change fast with the wavelength. The mean index doesn't rise from 656 nm to 486, where it is 2.48 and 2.01, so it has no Abbe number.", "Sunlight (AM1.5G) offers 41.4 mA/cm² above the band gap of 1.17 eV, of which a film 500 nm thick on a mirror, with no reflection at its front, absorbs 36.4 by direct transitions. With only the radiative loss of a perfect absorber with that gap, a film's efficiency would be 29.3%.", "The remaining notes are on the crystal's structure and ground state.", "At its size, the gap in r²SCAN+rVV10 is typically 20 to 40% too narrow, by our tests, and can be under half the real one."]}, "run_times": {"this_property": ["HSE06 single point with band energies (10 atoms, 81 k-points, bands at 11 k-points): 23 s on 16 vCPUs (AMD EPYC).", "r²SCAN+rVV10 single point with independent-particle optics (10 atoms, 108 k-points, 116 bands, k·p interpolation between the k-points): 2.3 min on 4 vCPUs (Intel Xeon).", "r²SCAN+rVV10 single point with independent-particle optics (10 atoms, 108 k-points, 1 k-point for the optics, 37 empty bands): 64 s on 4 vCPUs (Intel Xeon).", "Together these used 20 vCPU-minutes."]}}